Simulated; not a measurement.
{"formula": "SiC", "crystal": "3C-SiC", "space_group": "F-43m", "property": "how much a point defect lowers the lattice thermal conductivity", "of": {"defect": "Fe on C's site", "site": "4c (0.25, 0.25, 0.25)", "charge": 3, "unpaired_electrons": 3, "guest's_distance_from_that_site_in_r²SCAN_Å": 1.54, "masses_amu": {"Fe": 55.8, "C": 12.0}, "1e20_per_cm3_as_percent_of_the_atoms": 0.1}, "series": ["Defects on C's site in 3C-SiC, at a charge of +3, as scatterers of heat", "Fe on C's site in 3C-SiC, at each charge, as a scatterer of heat", "Fe on C's site in different crystals, at a charge of +3, as a scatterer of heat"], "method": {"programs": "VASP 6.6.1 for the forces, phono3py 4.13 for three-phonon scattering and the Boltzmann equation, FourPhonon 1.3 for four-phonon scattering, and our own scripts for the sum over the three lowest branches, isotope scattering (by Tamura's formula), relaxations, force constants and T-matrix", "steps": ["The defect's spin and starting structure were taken from a separate search of ours in VASP, among several structures. By that search's energies in r²SCAN, set against HSE06's band edges, this is its stable charge for Fermi levels from 0 to 0.4 eV above the valence-band top, in a gap of 2.23 eV.", "It was relaxed in r²SCAN in supercells of 64 and 216 sites, and from r²SCAN's structure in HSE06 and in PBEsol in 64, each at that method's own lattice constants, in a uniform background charge, with its spin held. Since one k-point can distort a defect in the small supercell, r²SCAN relaxed it there with 4 symmetric ones, and the force that one alone then leaves was taken out of the other two methods' relaxations. Its distances and stretching constants are given for the large supercell in r²SCAN, and for the small one in the other two. ", "In each of those, force constants were calculated for the guest and its first neighbours, and for any far-moved or spin-bearing atoms and their neighbours, by moves of ±0.02 Å, with symmetry used for equivalent atoms. In r²SCAN's small supercell that was done for the nearest 20 atoms, out to about the second neighbours, and every method takes the outer ones' part from there. HSE06 and PBEsol take the change from the small supercell to the large one from r²SCAN. Further out, to about 8 Å, the change in the force constants comes from the defect's strain and the pure crystal's third-order constants.", "Each phonon's rate of scattering is the T-matrix's, which holds to all orders for one defect in an endless crystal (after Mingo and others, 2010). It's averaged over the defect's orientations, multiplied by the concentration, and added to the phonon's other rates. A rate that is given for a frequency is a weighted mean over the phonons within about 12% of it, each scaled to it as the fourth power (or within about 20% and as the square, for the pure crystal's). So near a sharp resonance it can be far from the rate at that very frequency. Mass and bonds interfere, so their separate parts don't add up to the whole. A resonance here is a frequency at which one scattering channel's phase shift rises through an odd multiple of π/2, where that channel scatters as strongly as it can. It may be sharp or very broad, and is counted only if the shift goes on by at least 0.1π before it falls back. The shifts are found with the crystal's spectrum smoothed over about 0.2% of its highest frequency, so a resonance that needs a sharper feature of that spectrum, such as a flat band's edge, isn't counted. In 200 tests on coarser grids of frequencies and wavevectors, 96% gave the same result within 3%. In the others the lowest resonance moved by up to 60%, or was found on only one grid.", "The pure crystal was relaxed in each method, at 0 K and with no thermal expansion. HSE06's was relaxed in r²SCAN with the hybrid's change in the forces and stress added, as found in a supercell of 64 atoms.", "Its harmonic force constants come from moving each atom by ±0.02 Å, in r²SCAN in a supercell of 216 atoms. HSE06's and PBEsol's are those, plus the method's own difference from r²SCAN in 64 atoms. Each supercell has one k-point, away from Γ, and a cutoff of 420 eV. The dipoles' long-range part has VASP's Born charges in PBEsol, and the electronic permittivity in r²SCAN from our DFT code. It's multiplied by 1.02 in HSE06 and 0.92 in PBEsol, as fitted to their distant force constants.", "Its third- and fourth-order constants were fitted to the forces in small, randomly shaken supercells, in r²SCAN and in PBEsol. HSE06 has no fit of its own. It takes r²SCAN's, with the third order multiplied by 1.02, the ratio of the two methods' cubic forces in one shaken supercell.", "The conductivity is the lattice's alone, with three-phonon, four-phonon and natural isotope scattering, and is a mean over directions unless one is named. Relaxation times were summed over a mesh of 29,791 wavevectors, except in the three lowest branches, which our own script summed over 6,000 distinct ones that crowd towards Γ. There the three- and four-phonon rates are interpolated, with the three-phonon ones near Γ calculated on meshes two and four times as fine. For longer waves than were calculated, both are taken to fall as the square of the frequency. What the full solution of the Boltzmann equation adds to the relaxation times' result was taken from a mesh of 9,261 wavevectors, and the tunnelling between branches was added."], "known_error": "This method missed our pass mark against measurements at 300 K. For 11 impurities that give few free carriers, r²SCAN's added thermal resistivity is typically off by a factor of 1.6, either way, where the mark was 1.5. The worst three are off by 2.5 to 3, and the conductivity itself typically by 22%. Of 21 pairs of their samples that differ clearly, 15 are in the right order. A twelfth impurity gave no result. It's much worse for dopants that give free carriers. For five in Si, 3C-SiC and GaN, the measured added resistivity is typically four times r²SCAN's, and can be far more, probably because the carriers' own scattering is left out. So these values aren't those of a crystal with that many free carriers. The change in the force constants is cut off beyond the nearest atoms, in every method alike. Against r²SCAN's own forces for a frozen sound wave, on ten dopants, that put the bonds' part of the scattering off by about 10% in the middle of the acoustic band, and by a typical factor of 1.5 (2.7 at worst) at the lowest frequencies tested, either way. Against published calculations of 12 defects, r²SCAN's added resistivity is within 40% for nine. For three shallow dopants it's about two to four times smaller than theirs, which we haven't explained."}, "results": {"r²SCAN": {"mean_conductivity_at_300_K_without_free_carriers_W_per_m_K": {"pure": 477, "1e17 per cm³": 474, "1e18 per cm³": 451, "1e19 per cm³": 334, "1e20 per cm³": 157, "1e21 per cm³": 51.6}, "defects_per_cm3_that_lower_it_by": {"a tenth": 2e+18, "half": 3.2e+19}, "with_1e20_defects_per_cm3": {"fall_at_300_K_percent": 67, "added_thermal_resistivity_at_300_K_m_K_per_kW": 4.3, "conductivity_at_300_K_with_part_of_the_scattering_W_per_m_K": {"the change of mass alone": 251, "the change of the bonds alone": 185}, "other_conductivities_W_per_m_K": {"at 200 K": {"pure": 921, "with_defects": 222}, "at 400 K": {"pure": 317, "with_defects": 126}, "at 600 K": {"pure": 190, "with_defects": 93.0}, "with boundaries that limit free paths to 20 nm, at 300 K": {"pure": 37.9, "with_defects": 25.3}, "with boundaries that limit free paths to 100 nm, at 300 K": {"pure": 115, "with_defects": 46.8}, "with boundaries that limit free paths to 1000 nm, at 300 K": {"pure": 282, "with_defects": 72.5}}, "below_which_half_of_the_heat_is_carried_by_relaxation_times_at_300_K": {"frequency_THz": {"pure": 5.7}, "free_path_nm": {"pure": 470}}, "mean_scattering_rates_of_phonons_at_300_K_per_ns": {"2 THz": {"by_the_defects": 0.72, "by_their_mass_alone": 0.18, "by_their_bonds_alone": 0.46, "in_the_pure_crystal": 1.9}, "3 THz": {"by_the_defects": 6.7, "by_their_mass_alone": 1.1, "by_their_bonds_alone": 3.2, "in_the_pure_crystal": 9.2}, "4 THz": {"by_the_defects": 150, "by_their_mass_alone": 4.6, "by_their_bonds_alone": 19, "in_the_pure_crystal": 8.1}, "6 THz": {"by_the_defects": 210, "by_their_mass_alone": 60, "by_their_bonds_alone": 150, "in_the_pure_crystal": 25}, "8 THz": {"by_the_defects": 230, "by_their_mass_alone": 120, "by_their_bonds_alone": 180, "in_the_pure_crystal": 28}, "12 THz": {"by_the_defects": 180, "by_their_mass_alone": 46, "by_their_bonds_alone": 160, "in_the_pure_crystal": 100}}}, "lowest_resonance": {"frequency_THz": 4.3}, "the_guest's_neighbours": [{"to": "3 C", "distance_Å": 2.03, "stretching_constant_eV_per_Å2": 7.2}, {"to": "3 Si", "distance_Å": 2.22, "stretching_constant_eV_per_Å2": 10.5}, {"to": "1 Si", "distance_Å": 3.59, "stretching_constant_eV_per_Å2": -0.7}], "C's_neighbours_in_the_pure_crystal": [{"to": "4 Si", "distance_Å": 1.89, "stretching_constant_eV_per_Å2": 10.0}], "principal_stiffnesses_against_moving_that_atom_alone_eV_per_Å2": {"Fe": [15.6, 22.3, 22.3], "C in the pure crystal": [25.4, 25.4, 25.4]}}, "HSE06": {"mean_conductivity_at_300_K_without_free_carriers_W_per_m_K": {"pure": 517, "1e17 per cm³": 513, "1e18 per cm³": 484, "1e19 per cm³": 348, "1e20 per cm³": 158, "1e21 per cm³": 50.9}, "defects_per_cm3_that_lower_it_by": {"a tenth": 1.7e+18, "half": 2.7e+19}, "with_1e20_defects_per_cm3": {"fall_at_300_K_percent": 69, "added_thermal_resistivity_at_300_K_m_K_per_kW": 4.4, "conductivity_at_300_K_with_part_of_the_scattering_W_per_m_K": {"the change of mass alone": 265, "the change of the bonds alone": 186}, "other_conductivities_W_per_m_K": {"at 200 K": {"pure": 986, "with_defects": 219}, "at 400 K": {"pure": 344, "with_defects": 128}, "at 600 K": {"pure": 207, "with_defects": 95.5}, "with boundaries that limit free paths to 20 nm, at 300 K": {"pure": 39.1, "with_defects": 26.0}, "with boundaries that limit free paths to 100 nm, at 300 K": {"pure": 121, "with_defects": 48.3}, "with boundaries that limit free paths to 1000 nm, at 300 K": {"pure": 305, "with_defects": 73.7}}, "below_which_half_of_the_heat_is_carried_by_relaxation_times_at_300_K": {"frequency_THz": {"pure": 5.8}, "free_path_nm": {"pure": 510}}, "mean_scattering_rates_of_phonons_at_300_K_per_ns": {"2 THz": {"by_the_defects": 0.79, "by_their_mass_alone": 0.18, "by_their_bonds_alone": 0.5, "in_the_pure_crystal": 1.9}, "3 THz": {"by_the_defects": 8.6, "by_their_mass_alone": 1.1, "by_their_bonds_alone": 3.7, "in_the_pure_crystal": 8.5}, "4 THz": {"by_the_defects": 230, "by_their_mass_alone": 4.6, "by_their_bonds_alone": 26, "in_the_pure_crystal": 7.4}, "6 THz": {"by_the_defects": 260, "by_their_mass_alone": 60, "by_their_bonds_alone": 150, "in_the_pure_crystal": 22}, "8 THz": {"by_the_defects": 220, "by_their_mass_alone": 120, "by_their_bonds_alone": 190, "in_the_pure_crystal": 28}, "12 THz": {"by_the_defects": 170, "by_their_mass_alone": 45, "by_their_bonds_alone": 150, "in_the_pure_crystal": 91}}}, "lowest_resonance": {"frequency_THz": 4.0}, "the_guest's_neighbours": [{"to": "3 C", "distance_Å": 2.05, "stretching_constant_eV_per_Å2": 7.0}, {"to": "3 Si", "distance_Å": 2.22, "stretching_constant_eV_per_Å2": 11.1}, {"to": "1 Si", "distance_Å": 3.51, "stretching_constant_eV_per_Å2": -0.5}], "C's_neighbours_in_the_pure_crystal": [{"to": "4 Si", "distance_Å": 1.88, "stretching_constant_eV_per_Å2": 10.5}], "principal_stiffnesses_against_moving_that_atom_alone_eV_per_Å2": {"Fe": [14.9, 21.9, 21.9], "C in the pure crystal": [26.1, 26.1, 26.1]}}, "PBEsol": {"mean_conductivity_at_300_K_without_free_carriers_W_per_m_K": {"pure": 463, "1e17 per cm³": 460, "1e18 per cm³": 436, "1e19 per cm³": 317, "1e20 per cm³": 142, "1e21 per cm³": 46.0}, "defects_per_cm3_that_lower_it_by": {"a tenth": 1.9e+18, "half": 2.9e+19}, "with_1e20_defects_per_cm3": {"fall_at_300_K_percent": 69, "added_thermal_resistivity_at_300_K_m_K_per_kW": 4.9, "conductivity_at_300_K_with_part_of_the_scattering_W_per_m_K": {"the change of mass alone": 240, "the change of the bonds alone": 163}, "other_conductivities_W_per_m_K": {"at 200 K": {"pure": 892, "with_defects": 201}, "at 400 K": {"pure": 306, "with_defects": 114}, "at 600 K": {"pure": 182, "with_defects": 84.8}, "with boundaries that limit free paths to 20 nm, at 300 K": {"pure": 37.5, "with_defects": 24.8}, "with boundaries that limit free paths to 100 nm, at 300 K": {"pure": 113, "with_defects": 45.6}, "with boundaries that limit free paths to 1000 nm, at 300 K": {"pure": 279, "with_defects": 69.7}}, "below_which_half_of_the_heat_is_carried_by_relaxation_times_at_300_K": {"frequency_THz": {"pure": 5.5}, "free_path_nm": {"pure": 510}}, "mean_scattering_rates_of_phonons_at_300_K_per_ns": {"2 THz": {"by_the_defects": 0.97, "by_their_mass_alone": 0.21, "by_their_bonds_alone": 0.65, "in_the_pure_crystal": 2.6}, "3 THz": {"by_the_defects": 9.9, "by_their_mass_alone": 1.3, "by_their_bonds_alone": 4.9, "in_the_pure_crystal": 8.7}, "4 THz": {"by_the_defects": 200, "by_their_mass_alone": 5.8, "by_their_bonds_alone": 37, "in_the_pure_crystal": 7.2}, "6 THz": {"by_the_defects": 200, "by_their_mass_alone": 82, "by_their_bonds_alone": 130, "in_the_pure_crystal": 25}, "8 THz": {"by_the_defects": 210, "by_their_mass_alone": 94, "by_their_bonds_alone": 170, "in_the_pure_crystal": 32}, "12 THz": {"by_the_defects": 180, "by_their_mass_alone": 48, "by_their_bonds_alone": 190, "in_the_pure_crystal": 100}}}, "lowest_resonance": {"frequency_THz": 4.1}, "the_guest's_neighbours": [{"to": "3 C", "distance_Å": 2.0, "stretching_constant_eV_per_Å2": 7.9}, {"to": "3 Si", "distance_Å": 2.22, "stretching_constant_eV_per_Å2": 9.8}, {"to": "3 Si", "distance_Å": 2.45, "stretching_constant_eV_per_Å2": 4.7}, {"to": "1 Si", "distance_Å": 3.69, "stretching_constant_eV_per_Å2": -0.9}], "C's_neighbours_in_the_pure_crystal": [{"to": "4 Si", "distance_Å": 1.89, "stretching_constant_eV_per_Å2": 10.1}], "principal_stiffnesses_against_moving_that_atom_alone_eV_per_Å2": {"Fe": [16.2, 22.0, 22.0], "C in the pure crystal": [24.3, 24.3, 24.3]}}}, "agreement": "At 300 K, 1e20 of these defects per cm³ lower the mean conductivity by 67% in r²SCAN, 69% in HSE06 and 69% in PBEsol. So the methods agree closely on the added resistivity, whose largest value is 1.14 times the smallest. Beside that of the C that it replaces, the guest's mean stiffness is 21% lower in r²SCAN, 25% lower in HSE06 and 17% lower in PBEsol. In every method the change of the bonds alone scatters more than that of mass. The lowest resonance is at 4.3 THz in r²SCAN, 4.0 THz in HSE06 and 4.1 THz in PBEsol.", "structure": {"host": {"cell_in_Å": {"r²SCAN": {"a": 4.354}, "HSE06": {"a": 4.344}, "PBEsol": {"a": 4.358}}, "sites_in_r²SCAN": [["Si", "4a", 0.0, 0.0, 0.0], ["C", "4c", 0.25, 0.25, 0.25]], "starting_structure": "a measured one from the Crystallography Open Database"}, "the_guest's_place_in_r²SCAN_as_fractions_of_the_cell": [0.454, 0.454, 0.454], "nearby_atoms_in_r²SCAN_in_Å_from_the_guest_with_x_along_a_and_y_in_the_plane_of_a_and_b": [["Fe", 0.0, 0.0, 0.0], ["C", 1.3, 1.3, -0.88], ["C", 1.3, -0.88, 1.3], ["C", -0.88, 1.3, 1.3], ["Si", 0.28, 0.28, -2.18], ["Si", 0.28, -2.18, 0.28], ["Si", -2.18, 0.28, 0.28], ["Si", 2.49, 0.21, 0.21], ["Si", 0.21, 0.21, 2.49], ["Si", 0.21, 2.49, 0.21]]}, "notes": {"on all the methods": ["These values are for this defect alone, spread at random, with no clusters or precipitates. The higher concentrations may be far more than the crystal can dissolve.", "A charged defect comes with free carriers or with other defects that balance its charge, and their own scattering is left out, as is any heat that carriers conduct. For a shallow dopant, the free carriers can scatter more than the dopant does.", "The charge's pull on the ions is included only within the supercell. In 16 tests in r²SCAN, carrying it on to 11 Å by Coulomb's law typically raised the added resistivity by about 10% (from −4 to +21%), so it's probably a little low here, unless other charges screen that pull. The rates at the lowest frequencies typically rose by half, and at most nearly threefold, while some others fell. In 56 more tests it moved the lowest resonance by over 10% in about a tenth, and at most by a factor of two.", "Scattering by the defect's spin, or by its hopping between equivalent distortions, is left out.", "In r²SCAN the guest has moved 1.5 Å off the site of the C that it replaces, so it isn't a plain substitution, and is more like an interstitial beside a vacancy.", "Spin–orbit coupling is left out.", "In r²SCAN, the added resistivity at 1e20 per cm³ changes by 6.7% without the finest mesh of wavevectors, by relaxation times, and by 1.4% if the second neighbours' own force constants come from the strain alone.", "In the small supercell, one k-point leaves a force of up to 0.12 eV/Å in r²SCAN on the structure that was relaxed with several. So the defect feels its periodic images strongly there, and the other methods' differences from r²SCAN are less sure.", "The pure crystal's own force constants and scattering rates were calculated once beforehand, in 93 core-hours, which the runs below leave out.", "VASP prints its BRMIX warning once in a charged cell's first, rough run, since that starts from neutral atoms' density. That one is harmless."]}, "run_times": ["r²SCAN relaxation in VASP, 3 runs (64 to 216 atoms): 601 to 2,090 s each on 32 vCPUs (AMD EPYC, Intel Xeon).", "r²SCAN relaxation in VASP (64 atoms): 112 s on 16 vCPUs (AMD EPYC).", "r²SCAN force constants in VASP, 2 runs (64 atoms): 285 to 1,251 s each on 16 vCPUs (AMD EPYC).", "the change in the force constants, and the supercell's stability, 4 runs: 1 to 3 s each on 4 vCPUs (AMD EPYC, Intel Xeon).", "r²SCAN force constants in VASP, 4 runs (216 atoms): 1,571 to 3,957 s each on 32 vCPUs (AMD EPYC, Intel Xeon).", "the T-matrix, and the Boltzmann equation in phono3py, 3 runs: 411 to 437 s each on 16 vCPUs (AMD EPYC).", "the scattering's phase shifts, for any resonances, 3 runs: 73 to 80 s each on 16 vCPUs (AMD EPYC, Intel Xeon).", "HSE06 relaxation in VASP (64 atoms): 652 s on 16 vCPUs (AMD EPYC).", "HSE06 single point, with the orbitals' phases, in VASP (64 atoms): 194 s on 16 vCPUs (AMD EPYC).", "HSE06 force constants in VASP, 2 runs (64 atoms): 910 to 2,731 s each on 16 vCPUs (AMD EPYC, Intel Xeon).", "PBEsol relaxation in VASP (64 atoms): 130 s on 16 vCPUs (Intel Xeon).", "PBEsol force constants in VASP (64 atoms): 635 s on 16 vCPUs (AMD EPYC)."]}